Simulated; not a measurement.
{"molecule": "GaCl3(NCMe)", "what": "The cross section and rate for the ionisation of (acetonitrile)trichlorogallium by electrons, with its polarisability, in the gas", "formula": "C2H3Cl3GaN", "ligands": {"NCMe": "acetonitrile"}, "about": "Each species is calculated as one molecule in vacuum, in its lowest form found. Molecules are chosen to fill series, and some have never been made.", "series": ["The ions of MCl3(NCMe), in the gas", "The ions of Ga(NCMe)X3, in the gas", "The ions of GaCl3L (L neutral), in the gas"], "method": {"structure": "The lowest form found of the neutral, a singlet, from starts that the learned potential OrbMol-v2 proposed. It was relaxed in ωB97X-D3(BJ), in PySCF.", "cross_section": "The binary-encounter-Bethe (BEB) model of Kim and Rudd (Phys. Rev. A 50, 3954), a formula with no fitted constant, on the binding and kinetic energies of Hartree–Fock orbitals from PySCF 2.15.1. Those are in def2-TZVP. The level with the largest share (95%) of the orbital that ωB97X-D3(BJ)'s ion lacks is moved to ωB97M-V's vertical ionisation energy, as is any that lies above that, and the others keep Hartree–Fock's energies, which are often too deep. The rates depend strongly on those levels, so they're rougher than the peak. It's the total over all the ions that a collision gives, but leaves out excitation followed by autoionisation. Orbitals of like energies are listed together. Atoms beyond Ne have that basis uncontracted, and SBKJC core potentials, after Huo and Kim (Chem. Phys. Lett. 319, 576). Ionisation from those cores is left out.", "on_G₀W₀'s_levels": "The same sum, on ωB97X-D3(BJ)'s orbitals in that basis, with their binding energies from PySCF's G₀W₀ (density-fitted, by analytic continuation), and with no level moved. Each estimates a band of the photoelectron spectrum, without spin–orbit coupling, though beyond about 20 eV a real band often breaks up into satellites. Levels that DFT puts deeper than 40 eV only keep DFT's energies, and are marked so. A level's make-up is Löwdin's, in the free atoms' orbitals.", "dipole_and_polarisability": "ωB97M-V without its VV10 term, in PySCF, with all electrons in x2c-TZVPPall and diffuse functions. The polarisability is the electronic part alone, from the dipole in small static fields."}, "checks_against_measurements": ["On 13 measured peak cross sections of main-group molecules (etchants, CO2 and halides of Si, Ga, Ge and Sn), BEB on Hartree–Fock's levels is off by a mean of 1.54 Å² (20.6%), and it misses the limits that were set beforehand (20% in values, 50% in their differences, and 85% of those with the right sign). Its mean signed error is -9.8%, and its largest is 3.71 Å². Its differences between related molecules are 38% off, and 10 of the 11 that are clearly not zero have the right sign. On those 13, BEB on G₀W₀'s levels is off by 22.7%, and misses the limits too. On 7 more (alcohols, oxides of nitrogen and C2H2), which are too few to judge, the two are off by 12.5% and 20.6%, or 16.1% and 19.5% with a rough value for SiMe4.", "The rates, and the cross sections away from the peak, aren't checked.", "On 240 measured photoelectron bands up to 20 eV, of 50 small closed-shell molecules with no metal (matched in order), G₀W₀ is off by a mean of 0.24 eV (1.6%) and at most 1.0 eV, which passes the limit of 3% that was set beforehand. On 58 measured first bands of closed shells, many with heavy atoms, G₀W₀ is off by a mean of 0.15 eV (1.3%) and at most 0.5 eV, which passes the limit of 3% that was set beforehand. Radicals' aren't checked.", "On 16 measured polarisabilities (of hydrides, halides, three metallocenes and OsO4), ωB97M-V is off by a mean of 0.31 Å³ (3.6%), which passes the limit of 6% that was set beforehand, as do its trends. It had no case like this one, so this counts as unchecked."], "vertical_ionisation_energy_eV": {"ωB97M-V": 10.74, "PBE0-D3(BJ)": 10.21, "r²SCAN-D4": 9.91, "B2GP-PLYP-D3(BJ)": 10.56, "CCSD(T)": 10.86}, "Hartree–Fock_orbitals_[binding_eV,kinetic_eV,electrons]": [[11.6, 24.0, 2, "moved to the ionisation energy"], [11.9, 25.9, 8], [12.3, 25.0, 2], [13.4, 25.2, 4], [15.3, 28.5, 2], [15.3, 37.5, 4], [18.7, 27.4, 4], [19.5, 42.0, 2], [21.3, 46.4, 2], [28.3, 29.2, 4], [29.0, 22.1, 2], [30.0, 38.5, 2], [33.4, 343.1, 10], [36.0, 64.2, 2], [124.5, 166.7, 6], [180.4, 88.5, 2], [309.1, 435.8, 4], [426.1, 601.9, 2]], "BEB_cross_section_Å²": {"12 eV": 0.203, "15 eV": 2.25, "20 eV": 6.21, "30 eV": 11.8, "50 eV": 16.5, "70 eV": 17.6, "100 eV": 17.1, "200 eV": 13.7, "500 eV": 8.15, "1000 eV": 5.01}, "its_peak": {"eV": 74, "Å²": 17.6}, "BEB_rate_coefficient_for_Maxwellian_electrons_m³_per_s": {"kT = 2 eV": {"value": 3e-16, "with_the_methods'_highest_and_lowest_ionisation_energies": [2.9e-16, 3.6e-16]}, "kT = 3 eV": {"value": 2.9e-15, "with_the_methods'_highest_and_lowest_ionisation_energies": [2.9e-15, 3.3e-15]}, "kT = 5 eV": {"value": 2.1e-14, "with_the_methods'_highest_and_lowest_ionisation_energies": [2.1e-14, 2.3e-14]}, "kT = 10 eV": {"value": 1.2e-13, "with_the_methods'_highest_and_lowest_ionisation_energies": [1.2e-13, 1.2e-13]}}, "on_G₀W₀'s_levels": {"G₀W₀_levels_[binding_eV,kinetic_eV,electrons,make-up]": [[10.9, 24.2, 2, "100% Cl 3p"], [11.2, 27.3, 8, "98% Cl 3p"], [11.5, 26.8, 2, "89% Cl 3p"], [12.6, 26.1, 4, "83% Cl 3p"], [14.3, 33.2, 2, "59% Cl 3p"], [14.7, 39.1, 4, "49% N 2p, 34% C 2p"], [17.7, 42.4, 2, "32% N 2p, 29% C 2p"], [17.8, 28.3, 4, "63% C 2p, 24% H 1s"], [19.3, 45.9, 2, "32% C 2p"], [23.9, 78.6, 4, "71% Cl 3s"], [24.6, 70.9, 2, "68% Cl 3s"], [26.7, 52.6, 2, "44% C 2s, 23% C 2p"], [27.1, 353.0, 4, "100% Ga 3d"], [27.2, 284.5, 6, "81% Ga 3d"], [31.0, 62.7, 2, "43% N 2s, 28% C 2s"], [106.3, 165.5, 6, "100% Ga 3p", "DFT's"], [157.1, 87.8, 2, "99% Ga 3s", "DFT's"], [282.8, 435.3, 4, "99% C 1s", "DFT's"], [394.6, 601.2, 2, "99% N 1s", "DFT's"]], "BEB_cross_section_Å²": {"12 eV": 0.515, "15 eV": 2.98, "20 eV": 7.34, "30 eV": 13.4, "50 eV": 18.2, "70 eV": 19.2, "100 eV": 18.6, "200 eV": 14.9, "500 eV": 8.93, "1000 eV": 5.5}, "its_peak": {"eV": 72, "Å²": 19.2}, "BEB_rate_coefficient_for_Maxwellian_electrons_m³_per_s": {"kT = 2 eV": 4.1e-16, "kT = 3 eV": 3.7e-15, "kT = 5 eV": 2.6e-14, "kT = 10 eV": 1.3e-13}, "agreement": "Its first level, at 10.93 eV, is 2% above ωB97M-V's vertical ionisation energy without its spin–orbit shift. Its peak is 9% above that on Hartree–Fock's levels, and its rate at kT = 3 eV is 27% above theirs."}, "in_ωB97M-V": {"dipole_moment_D": 9.53, "mean_polarisability_Å³": 14.8}, "atoms_in_ωB97X-D3(BJ)_Å": "Ga 0.000 0.000 0.000; Cl -0.411 -1.519 1.457; Cl -1.618 1.314 -0.504; Cl 1.965 0.859 0.028; C 0.223 -2.581 -3.882; C 0.159 -1.777 -2.672; N 0.107 -1.146 -1.723; H -0.608 -2.312 -4.536; H 0.156 -3.636 -3.617; H 1.168 -2.388 -4.391", "run_times": ["ωB97X-D3(BJ) relaxations of a neutral species, with its vibrations, and its single points in four functionals and with spin–orbit coupling, and its ions at that structure, its Hartree–Fock orbitals and its dipole in small fields, in PySCF (10 atoms): 799 s on 8 vCPUs (AMD EPYC).", "ωB97X-D3(BJ) single points of a neutral and its cation, with the neutral's Hartree–Fock orbitals and G0W0 levels, in PySCF (10 atoms): 231 s on 8 vCPUs (AMD EPYC)."]}